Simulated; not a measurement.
{"property": "XPS core-level shifts at a defect", "host": "silicon", "formula": "Si", "space_group": "Fd-3m", "defect": "Pt on a site of Si next to an interstitial F", "symbol": "Pt_Si–F_i(+1)", "charge": 1, "series": ["Core-level shifts of F in silicon", "Core-level shifts of the host's atoms around a guest on a site of Si next to an interstitial F in silicon"], "method": "Every value is calculated by DFT, and not measured, in the plane-wave PAW program VASP 6.6.1. The cell has 216 sites, on a lattice from r²SCAN in our DFT code, with one mean-value k-point, a cutoff of 410 eV and the PAW files F, Pt and Si_GW. The start is the lowest state of this charge in an earlier search of many sites, shapes and spins, in r²SCAN and HSE06. Its relaxation is in the meta-GGA r²SCAN, as a closed shell. That state's bonds, charges and core levels are used to choose at most three atoms, within 5.5 Å of the defect. On that structure, r²SCAN, the screened hybrid HSE06 and the GGA PBEsol give each one's binding energy as the difference of two total energies (ΔSCF), without and with a whole core hole. Its electron leaves the cell, the valence electrons relax, and the atoms and the other core electrons are held. The hole has no spin, and there is no spin–orbit coupling. Such an energy holds a constant of the PAW file, so only its shift is given, from a reference in the same supercell. Our own code aligns each cell with the perfect one by its far atoms' core levels, and takes out the potential of a charged defect's images, as Kumagai and Oba's point charges (Phys. Rev. B 89, 195205) in the crystal's calculated static permittivity. The warm-ups start from neutral atoms' density, which in a charged cell draws a harmless warning from VASP's mixer (BRMIX).", "definitions": "A positive shift is to a higher binding energy. It's that between two peaks of one sample, with one Fermi level, in the limit of few defects. A defect that moves the Fermi level also moves all the peaks together, which isn't counted. A charged defect's own potential is counted, with no screening by free carriers or by a nearby defect of the other sign. The initial-state part is from the Kohn–Sham core level in the ground state, and the screening part is the rest, which is negative where the electrons screen the hole better than at the reference. The final state is the one that an SCF with a closed shell reached, and there are no satellites, widths or intensities. Few atoms lie beside a dilute defect, so a shift doesn't show that its peak could be seen. A small v is a vacancy.", "lab_check": "This method missed its lab check, whose mark was a mean miss of 25%. On 36 shifts of a host's atom with one or two known bonds changed, r²SCAN's mean miss was 0.63 eV, or 56% of the measured shifts' mean size (59% in HSE06 and 52% in PBEsol). Of the 34 that were measured at 0.3 eV or more, it gave 33 the right sign and 1 almost no shift, but it gave the smaller shift of Si–H in silicon the wrong sign. All are lines of O, C, Si, Ge or As, so no metal's line was checked, and none was measured at a lone defect in a bulk crystal. They are of the same bond at a surface, at an interface or in a film, where its strain, screening and charge differ. Our shift was too large in 13 of the 14 where our defect was charged (mostly O–H), and too small in 15 of the 22 where it was neutral. On 6 shifts between two forms of a guest, mostly in heavily doped or implanted samples, r²SCAN's mean miss was 2.55 eV (89%), with every sign right. Most of that miss is from two shifts in SiO₂ between forms of opposite charge, which it made about 2.5 times too large.", "known_error": "In our tests in r²SCAN, a cell about twice as large moved 35 shifts at 16 charged defects by a mean 0.02 eV (1.5% of their mean size) and at most 0.08, and 12 shifts at 6 neutral ones by a mean 0.04 eV (6%) and at most 0.15, at a deep defect in silicon. A cutoff of 600 eV with harder PAW files for the light elements moved 20 shifts by a mean 0.01 eV (0.7%). Like atoms' core levels in the perfect cells differ by up to 0.04 eV, and mostly by under 0.01, so a shift of under 0.1 eV means little. Searching 61 defects again, with three times the random moves, found a lower state at 7 of their 183 stable charges (4%).", "notes": ["Of the reference Pt_Si(0): In the search for starts, another spin was too close to this closed shell to tell which is lower.", "With one k-point, atoms that should be alike beside a deep defect in silicon can differ in their places and shifts, and the most shifted of them is the one given. ", "In our tests on a few gas molecules, the frozen core of this PAW file for Si made Si 2p shifts about 10% larger than all-electron ΔSCF's in PySCF with bonds to F or Cl, and about 20% with bonds to O."], "lines": [{"line": "F 1s", "atom": "F1", "which": "the defect's own F", "neighbours_in_r²SCAN": "1 Si at 1.63 Å", "against": "the line of F_i(+1) in the same crystal", "shift_eV": {"r²SCAN": -2.19, "HSE06": -2.2, "PBEsol": -2.1}, "agreement_between_methods": "The three methods agree on the sign. They span 0.10 eV, or 5% of their mean size.", "parts_in_r²SCAN_eV": {"initial_state": -2.2, "screening": 0.01}, "alignment_and_images_included_in_r²SCAN_eV": -0.02, "reference_sites_in_r²SCAN": [{"neighbours": "2 Si at 1.75 Å"}]}, {"line": "Pt 4f", "atom": "Pt2", "which": "the defect's own Pt", "neighbours_in_r²SCAN": "6 Si at 2.37 to 2.71 Å and 1 F at 2.81 Å", "against": "the line of Pt_Si(0) in the same crystal", "no_value": {"r²SCAN": "Its reference gave no value. With the core hole, the far atoms feel about half of the usual charge or less, by a rough test of ours. So unless a filled defect level is only polarised, the valence band may have given the defect much of an electron, leaving a hole spread over the cell, whose energy this cell can't give."}}, {"line": "Si 2p", "atom": "Si3", "which": "the Si whose bonds the defect changes most, or one of several such, which is on or near a site of its own, 1.6 Å from the nearest part of the defect", "neighbours_in_r²SCAN": "1 F at 1.63 Å and 3 Si at 2.33 Å", "against": "the line of Si in the perfect crystal", "shift_eV": {"r²SCAN": 1.16, "HSE06": 1.16, "PBEsol": 1.03}, "agreement_between_methods": "The three methods agree on the sign. They span 0.13 eV, or 12% of their mean size.", "parts_in_r²SCAN_eV": {"initial_state": 0.84, "screening": 0.32}, "alignment_and_images_included_in_r²SCAN_eV": 0.21, "reference_sites_in_r²SCAN": [{"neighbours": "4 Si at 2.36 Å"}]}], "structure_in_r²SCAN": {"shape": "One F lies between the sites, with 1 Si at 1.63 Å. One Pt lies between the sites, with 6 Si at 2.37 to 2.71 Å and 1 F at 2.81 Å. A 4-fold site of Si is empty, 1.07 Å from the F and 1.74 Å from the Pt. Those two atoms are 2.81 Å apart.", "largest_force_eV_per_Å": 0.04, "triplet_above_the_closed_shell_at_this_structure_and_k_point_eV": 1.01, "nearest_and_most_shifted_atoms": {"columns": "atom, x, y and z (Å from the defect's middle), and initial-state shift (eV; F 1s, Pt 4f and Si 2p) from its own site in the perfect crystal, or for one of the defect's own atoms from its reference", "rows": ["F1 0.747 0.746 -0.747 -2.20", "Pt2 -0.876 -0.876 0.877 +0.16", "Si3 1.690 1.690 -1.690 +0.84", "Si4 1.425 -1.288 1.289 +0.69", "Si5 -1.288 -1.288 -1.425 +0.69", "Si6 -1.288 1.426 1.289 +0.69", "Si7 -2.666 0.087 2.666 +0.37", "Si8 -2.666 -2.666 -0.086 +0.37", "Si9 0.087 -2.666 2.666 +0.37", "Si10 2.930 0.158 -2.930 +0.07", "Si11 2.930 2.930 -0.158 +0.07", "Si12 0.158 2.930 -2.930 +0.07", "Si13 -4.017 -1.259 1.260 +0.32", "Si14 -1.260 -1.259 4.018 +0.32", "Si15 -1.259 -4.018 1.260 +0.32", "Si16 0.148 2.808 2.555 +0.31"]}, "references": {"F_i(+1)": "One F lies between the sites, with 2 Si at 1.75 Å. Of the host's other atoms, these have drawn apart: Si–Si from 2.36 to 3.50 Å.", "Pt_Si(0)": "One Pt lies on a 4-fold site of Si, with 4 Si at 2.33 to 2.35 Å."}, "primitive_cell_Å": ["0.0000 2.7221 -2.7221", "-2.7221 -2.7221 0.0000", "0.0000 2.7221 2.7221"], "supercell_matrix": [[-3, -6, -3], [-3, 0, 3], [-3, 0, -3]], "nearest_image_Å": 16.3}, "run_times": ["r²SCAN relaxation in VASP, with core levels and a triplet's single point, 3 runs (216 to 217 atoms): 1,629 to 2,314 s each on 16 vCPUs (AMD EPYC).", "r²SCAN relaxation of the perfect cell in VASP, with core levels and Bader charges (216 atoms): 645 s on 16 vCPUs (AMD EPYC).", "r²SCAN single point in VASP, and its Bader charges in critic2 (216 atoms): 600 s on 16 vCPUs (AMD EPYC).", "r²SCAN single points without a core hole and with each, in VASP, from a semilocal warm-up, 4 runs (216 to 217 atoms): 562 to 1,519 s each on 16 vCPUs (AMD EPYC, Intel Xeon).", "HSE06 single point without a core hole, in VASP, from a semilocal warm-up, 3 runs (216 to 217 atoms): 1,399 to 1,732 s each on 16 vCPUs (AMD EPYC).", "HSE06 single point with a core hole, in VASP, from a semilocal warm-up, 4 runs (216 to 217 atoms): 1,426 to 1,789 s each on 16 vCPUs (AMD EPYC).", "PBEsol single points without a core hole and with each, in VASP, from a semilocal warm-up, 3 runs (216 to 217 atoms): 415 to 868 s each on 16 vCPUs (AMD EPYC).", "PBEsol single point without a core hole, in VASP, from a semilocal warm-up (216 atoms): 205 s on 16 vCPUs (AMD EPYC)."]}